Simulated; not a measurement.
{"material": "amorphous SiO₂/largely crystalline HfO₂ with an oxide layer of 50% Al and 50% In", "family": "dipole layers between amorphous silica and largely crystalline hafnia", "design": {"dopant": "Al", "codopant": "In", "share": 50}, "added_cations_1e14_per_cm2": {"Al": 3.63, "In": 3.63}, "method": "Learned potentials made this structure. NEP89 quenched the two films, and PET-MAD relaxed them, and then, with every mass set to 25 u, melted the middle of the stack at 5000 K, held it at 3200 K for 4.5 ps, cooled it to 1400 K in 9 ps and then to 100 K, and relaxed it. r²SCAN at 500 eV (PAW, Γ point, dipole correction) then relaxed it for up to 12 steps, towards 0.12 eV/Å. Atoms tagged 0 stayed where the potentials put them, and those tagged 2 moved as one body. The undoped stacks' and crystalline oxides' values were calculated beforehand in the DFT code, with the same PAW files. A threshold shift is the vacuum step of a blank, which is the same stack with a layer of HfO₂, less this stack's.", "check_against_measurements": "This method missed its check: for six elements, differences between mean shifts were 0.32 V off, where 0.25 was allowed and predicting no change gives 0.44. That supports a large change's direction, and not its size. The other quantities are unchecked. Measured with Al alone, in other stacks: +40 mV for each 10¹⁴/cm² (Suarez-Segovia et al., IEEE Electron Device Letters), and +0.12 V for 0.56 nm of its oxide (Zheng et al., IEEE Transactions on Electron Devices, 2022). No measured shift was compared for In.", "limits": "There is no silicon channel, gate metal or fixed charge, and the layer was put at the interface by hand. The potentials have no explicit long-range electrostatics. PET-MAD's energies favour large dipoles more than r²SCAN's do, so it probably exaggerates differences between layers. The slab's free faces can set its gap. The melt's height is fixed by an assumed volume for each oxide, which the added thickness mostly repeats.", "note": "This is one small glass. Its step scatters from glass to glass by 0.6 to 1.2 V, depending on the layer, so only the mean of many is a prediction. A state's shares are as the DFT code divides it among the atoms, and another division would give other shares.", "zero_of_the_shifts": "The blank only adds HfO₂ to HfO₂, which should shift nothing, yet its vacuum step lies 0.26 ± 0.05 V from that of the stack with no layer, for an unknown cause. So the zero of these shifts is unsure by about that much, and those from the blank were mostly more negative than the measured ones.", "threshold_shift_of_all_cells_V": {"mean": 0.037, "standard_error": 0.075, "cells": 128, "mean_from_the_stack_with_no_layer": 0.302}, "r2SCAN": {"vacuum_step_hafnia_less_silica_eV": -0.168, "slab_gap_eV": 2.758, "highest_filled_state_shares": {"O": 0.96, "Si": 0.0, "Hf": 0.04, "In": 0.0, "Al": 0.0}, "lowest_empty_state_shares": {"O": 0.55, "Si": 0.05, "Hf": 0.03, "In": 0.35, "Al": 0.01}, "threshold_shift_V": -1.687, "largest_force_left_eV_per_angstrom": 0.094, "dopants": {"Al": {"effective_coordination_number": 4.18, "oxygen_bond_angstrom": 1.796, "share_of_its_oxygens_on_Si": 0.31, "share_of_its_oxygens_on_Hf": 0.54}, "In": {"effective_coordination_number": 4.21, "oxygen_bond_angstrom": 2.102, "share_of_its_oxygens_on_Si": 0.53, "share_of_its_oxygens_on_Hf": 0.35}}, "Si_O_Si_bridges": 41, "oxygens_on_one_Si": 14, "O_O_bonds": 0}, "structure_from_the_learned_potentials": {"cell_angstrom": [10.5, 10.5, 29.0], "elements": "O O O O O O O O O O Si O O Si O Si O Si Si Si O O Si O Si Si O O O O O O O O O Si Si Si Si O O O O Si Si Si Si O O O O O O Si O Si Si Si O Si Si O O O Si O O O O O O O Hf O O Hf O O O Hf Hf O Hf O Hf Hf Hf Hf O Hf O O Hf O O O Hf Hf Hf O O O O O O O O O O O O Hf Hf O Hf Hf O O O Hf O O Hf O O O O O Hf O O O O O O Hf O O Hf O O O O Hf O O O In In In Al O O Al O O O O O In Al Al O O", "tags": "00000010100110011001011100111000000101111111001101010010101110101011111111121122221111221121212211222221111222121122121111112121212212212211222211111111111111111111", "positions_angstrom": [[5.554, 1.892, 6.381], [6.562, 4.452, 5.873], [10.26, 9.547, 7.818], [0.335, 1.472, 8.937], [4.855, 10.169, 7.745], [3.696, 0.195, 5.405], [7.435, 4.43, 14.952], [0.95, 10.071, 5.491], [8.725, 5.696, 11.878], [6.982, 8.707, 7.846], [5.445, 3.518, 6.675], [6.645, 6.618, 18.236], [4.79, 0.054, 13.583], [2.313, 3.588, 6.309], [0.058, 5.784, 8.084], [3.548, 7.096, 9.711], [2.661, 5.9, 12.497], [0.138, 5.9, 6.469], [1.889, 1.726, 8.541], [3.502, 7.297, 12.614], [4.656, 7.613, 8.65], [2.085, 7.171, 9.022], [9.236, 6.654, 13.156], [7.972, 3.828, 10.033], [2.177, 0.62, 5.865], [10.296, 10.442, 9.147], [6.38, 5.828, 10.131], [1.868, 10.102, 17.839], [0.598, 2.289, 11.807], [8.821, 9.131, 5.788], [3.919, 3.954, 6.217], [5.776, 3.847, 8.265], [0.394, 7.495, 6.12], [2.238, 0.575, 7.473], [6.264, 9.827, 5.605], [7.268, 3.395, 13.768], [7.304, 8.705, 6.233], [3.604, 0.973, 14.077], [0.783, 6.263, 9.406], [10.267, 7.798, 12.569], [8.666, 0.151, 9.546], [10.324, 10.337, 13.818], [3.512, 7.971, 11.116], [2.643, 4.912, 11.202], [7.601, 5.665, 6.315], [6.919, 4.729, 9.069], [2.151, 2.024, 11.544], [2.845, 0.101, 15.391], [7.612, 5.646, 7.937], [3.744, 5.543, 10.167], [9.173, 5.46, 5.868], [2.588, 1.031, 12.785], [2.057, 3.175, 7.856], [10.387, 9.056, 6.276], [0.31, 9.626, 10.486], [5.102, 0.3, 6.261], [7.576, 10.031, 10.592], [5.566, 8.991, 8.611], [1.215, 5.06, 10.416], [3.126, 0.271, 17.074], [8.132, 4.165, 11.602], [7.103, 7.134, 5.778], [5.008, 7.065, 13.114], [1.957, 2.213, 5.442], [9.925, 8.384, 11.072], [1.336, 4.87, 5.959], [6.096, 9.534, 10.041], [8.304, 8.617, 11.088], [2.985, 3.433, 11.677], [10.162, 7.164, 10.081], [2.589, 1.546, 10.013], [7.267, 0.421, 11.868], [6.464, 5.442, 16.363], [0.918, 7.907, 16.137], [4.694, 7.154, 19.866], [1.39, 7.209, 22.063], [4.573, 4.4, 19.892], [10.006, 5.766, 14.194], [8.389, 5.844, 23.539], [10.14, 4.544, 23.168], [4.892, 1.96, 22.066], [4.892, 5.841, 23.535], [10.026, 5.255, 19.561], [8.382, 4.23, 19.743], [2.873, 3.635, 15.994], [8.415, 7.936, 18.206], [6.638, 9.793, 23.165], [6.642, 4.548, 23.166], [10.202, 1.545, 17.721], [6.62, 0.749, 19.173], [6.638, 8.32, 21.773], [1.475, 1.79, 19.929], [1.389, 1.958, 22.067], [1.584, 7.24, 19.873], [1.388, 8.649, 23.588], [8.388, 0.591, 23.542], [1.196, 8.26, 18.177], [10.282, 0.71, 19.398], [10.138, 9.795, 23.166], [3.141, 3.07, 21.782], [10.14, 3.07, 21.78], [8.387, 8.65, 23.585], [4.893, 3.401, 23.592], [1.439, 4.56, 19.762], [8.571, 6.908, 19.963], [3.062, 4.283, 17.917], [4.907, 1.748, 19.8], [4.886, 0.591, 23.538], [10.14, 8.32, 21.776], [3.14, 8.322, 21.776], [6.56, 2.036, 14.032], [8.389, 7.208, 22.061], [3.079, 5.807, 19.428], [1.872, 5.424, 15.708], [4.889, 7.209, 22.061], [3.141, 4.544, 23.168], [10.025, 9.24, 18.878], [1.39, 5.84, 23.536], [8.699, 3.172, 12.805], [6.554, 4.999, 19.555], [8.399, 9.272, 16.616], [3.8, 2.433, 14.694], [5.177, 8.159, 18.156], [7.227, 9.958, 14.662], [8.391, 3.401, 23.592], [10.222, 6.734, 18.048], [10.137, 5.792, 21.58], [8.28, 6.812, 16.274], [8.39, 1.958, 22.068], [6.393, 4.134, 17.765], [1.389, 3.398, 23.595], [3.132, 0.543, 21.581], [8.402, 1.358, 19.893], [3.14, 5.793, 21.582], [10.135, 0.542, 21.582], [3.196, 2.79, 19.323], [4.889, 8.649, 23.589], [6.637, 0.543, 21.582], [10.437, 5.942, 16.106], [7.028, 1.076, 17.34], [1.387, 0.59, 23.54], [6.641, 5.793, 21.578], [6.642, 3.071, 21.778], [3.138, 9.796, 23.166], [7.826, 7.336, 13.67], [9.972, 4.336, 17.183], [8.987, 1.843, 15.374], [10.391, 1.862, 13.688], [1.216, 9.234, 14.572], [3.478, 6.837, 15.609], [6.464, 0.416, 13.407], [1.016, 2.819, 15.388], [3.215, 7.305, 17.711], [7.444, 8.275, 15.339], [4.557, 5.078, 15.701], [2.83, 8.031, 13.931], [4.438, 9.979, 17.597], [5.731, 7.648, 16.098], [3.159, 1.868, 17.403], [6.563, 6.579, 11.978], [7.99, 0.455, 16.015], [10.093, 2.71, 16.491], [6.673, 4.286, 12.426], [6.778, 9.204, 18.908]]}, "structure_after_r2SCAN": {"cell_angstrom": [10.5, 10.5, 29.0], "elements": "O O O O O O O O O O Si O O Si O Si O Si Si Si O O Si O Si Si O O O O O O O O O Si Si Si Si O O O O Si Si Si Si O O O O O O Si O Si Si Si O Si Si O O O Si O O O O O O O Hf O O Hf O O O Hf Hf O Hf O Hf Hf Hf Hf O Hf O O Hf O O O Hf Hf Hf O O O O O O O O O O O O Hf Hf O Hf Hf O O O Hf O O Hf O O O O O Hf O O O O O O Hf O O Hf O O O O Hf O O O In In In Al O O Al O O O O O In Al Al O O", "tags": "00000010100110011001011100111000000101111111001101010010101110101011111111121122221111221121212211222221111222121122121111112121212212212211222211111111111111111111", "positions_angstrom": [[5.554, 1.892, 6.381], [6.562, 4.452, 5.873], [10.26, 9.547, 7.818], [0.335, 1.472, 8.937], [4.855, 10.169, 7.745], [3.696, 0.195, 5.405], [7.827, 4.37, 14.792], [0.95, 10.071, 5.491], [8.889, 5.59, 11.753], [6.982, 8.707, 7.846], [5.445, 3.518, 6.675], [6.983, 6.544, 18.005], [4.96, -0.026, 13.468], [2.313, 3.588, 6.309], [0.058, 5.784, 8.084], [3.519, 7.115, 9.664], [2.742, 5.91, 12.439], [0.138, 5.9, 6.469], [1.889, 1.726, 8.541], [3.582, 7.307, 12.526], [4.656, 7.613, 8.65], [2.052, 7.23, 8.993], [9.436, 6.506, 13.035], [8.006, 3.789, 9.935], [2.177, 0.62, 5.865], [10.296, 10.442, 9.147], [6.382, 5.797, 10.145], [2.186, 10.024, 17.721], [0.73, 2.252, 11.669], [8.821, 9.131, 5.788], [3.919, 3.954, 6.217], [5.776, 3.847, 8.265], [0.394, 7.495, 6.12], [2.238, 0.575, 7.473], [6.264, 9.827, 5.605], [7.499, 3.303, 13.679], [7.304, 8.705, 6.233], [3.782, 0.918, 13.937], [0.756, 6.323, 9.395], [10.386, 7.731, 12.482], [8.665, 0.135, 9.492], [10.51, 10.297, 13.62], [3.532, 7.998, 11.054], [2.654, 4.937, 11.144], [7.601, 5.665, 6.315], [6.919, 4.729, 9.069], [2.289, 2.014, 11.452], [3.016, 0.082, 15.245], [7.612, 5.646, 7.937], [3.711, 5.555, 10.064], [9.173, 5.46, 5.868], [2.754, 1.007, 12.659], [2.057, 3.175, 7.856], [10.387, 9.056, 6.276], [0.335, 9.663, 10.487], [5.102, 0.3, 6.261], [7.59, 10.045, 10.562], [5.566, 8.991, 8.611], [1.193, 5.143, 10.432], [3.409, 0.206, 16.904], [8.256, 4.08, 11.497], [7.103, 7.134, 5.778], [5.083, 7.025, 13.032], [1.957, 2.213, 5.442], [9.949, 8.421, 11.065], [1.336, 4.87, 5.959], [6.116, 9.516, 10.036], [8.338, 8.676, 11.144], [3.046, 3.458, 11.576], [10.112, 7.251, 9.994], [2.694, 1.519, 9.935], [7.302, 0.519, 11.771], [6.814, 5.38, 16.169], [1.162, 7.834, 15.974], [5.073, 7.112, 19.627], [1.818, 7.078, 21.817], [5.022, 4.337, 19.649], [10.28, 5.621, 14.012], [8.817, 5.713, 23.293], [10.568, 4.413, 22.922], [5.32, 1.829, 21.82], [5.32, 5.71, 23.29], [10.457, 5.101, 19.326], [8.811, 4.089, 19.519], [3.197, 3.599, 15.8], [8.789, 7.85, 18.006], [7.066, 9.662, 22.919], [7.07, 4.417, 22.92], [10.553, 1.385, 17.461], [7.039, 0.669, 18.992], [7.066, 8.19, 21.528], [1.885, 1.686, 19.682], [1.817, 1.828, 21.822], [1.987, 7.112, 19.653], [1.816, 8.518, 23.342], [8.816, 0.46, 23.297], [1.562, 8.138, 17.992], [10.722, 0.582, 19.154], [10.566, 9.664, 22.92], [3.569, 2.939, 21.536], [10.568, 2.94, 21.534], [8.815, 8.519, 23.34], [5.321, 3.27, 23.347], [1.897, 4.429, 19.53], [8.922, 6.732, 19.706], [3.504, 4.223, 17.687], [5.316, 1.66, 19.569], [5.314, 0.46, 23.292], [10.568, 8.189, 21.53], [3.568, 8.191, 21.53], [6.752, 1.988, 14.036], [8.817, 7.078, 21.815], [3.517, 5.716, 19.199], [2.221, 5.394, 15.506], [5.317, 7.078, 21.816], [3.569, 4.413, 22.922], [10.382, 9.109, 18.684], [1.818, 5.709, 23.291], [8.845, 3.042, 12.631], [7.013, 4.92, 19.326], [8.777, 9.204, 16.383], [4.061, 2.387, 14.484], [5.537, 8.114, 17.934], [7.49, 9.898, 14.493], [8.818, 3.27, 23.347], [10.618, 6.616, 17.862], [10.565, 5.661, 21.335], [8.66, 6.744, 16.094], [8.818, 1.827, 21.822], [6.828, 4.054, 17.531], [1.817, 3.267, 23.35], [3.56, 0.412, 21.336], [8.844, 1.241, 19.654], [3.568, 5.662, 21.336], [10.563, 0.411, 21.337], [3.599, 2.723, 19.117], [5.317, 8.518, 23.343], [7.065, 0.412, 21.336], [10.774, 5.841, 15.917], [7.382, 0.987, 17.152], [1.815, 0.459, 23.294], [7.069, 5.662, 21.332], [7.07, 2.94, 21.533], [3.566, 9.665, 22.92], [8.022, 7.184, 13.572], [10.367, 4.243, 17.05], [9.263, 1.813, 15.204], [10.615, 1.829, 13.554], [1.355, 9.218, 14.49], [3.847, 6.794, 15.381], [6.619, 0.397, 13.355], [1.301, 2.795, 15.196], [3.573, 7.231, 17.468], [7.753, 8.221, 15.18], [4.918, 5.02, 15.468], [2.976, 8.058, 13.838], [4.741, 9.894, 17.315], [6.097, 7.599, 15.893], [3.474, 1.801, 17.205], [6.685, 6.487, 11.99], [8.324, 0.379, 15.826], [10.408, 2.63, 16.326], [6.831, 4.216, 12.379], [7.155, 9.125, 18.676]]}, "run_times": ["melt and quench of 2 cells with the learned potential PET-MAD, 64 runs (164 atoms): 1,983 to 5,738 s each on 4 vCPUs (AMD EPYC, Intel Xeon).", "r²SCAN relaxation, 128 runs (164 atoms): 97 to 1,461 s each on 16 vCPUs (AMD EPYC, Intel Xeon).", "HSE06 single point, 4 runs (164 atoms): 412 to 609 s each on 16 vCPUs (AMD EPYC)."]}